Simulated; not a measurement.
{"formula": "W3Rh5", "space_group": "Cmmm", "property": "optical response and colour of a metal", "method": {"name": "r²SCAN", "program": "dft", "known_error": "In our tests on 21 metals, its reflectance near 633 nm missed the measured one by 4 percentage points in the median, but by 19 to 28 in copper, TiN and AuAl₂, and in an earlier test by 38 in VN."}, "notes": ["The spectrum is that of independent particles, without local fields or spin–orbit coupling. The free electrons' damping isn't calculated, but taken as 0.1 eV. The transitions between bands are smeared by 0.1 eV, and their lifetimes, which would smooth peaks and dips, are left out.", "A reflectance is a flat surface's at normal incidence, and the colour is that of its mirror reflection in daylight. They and ε are means over polarisations. The film is free-standing and has that mean ε, and the sunlight is AM1.5G. The sphere is far smaller than the wavelength, and a value for a range is a mean over photon energy.", "The lowest plasmon is taken as the first energy at which ε₁ rises through zero with an ε₂ under 2, or under 5 if that zero is sharp. The strongest peak of energy loss can lie far higher. Over 8 eV ε₁ often grazes zero, so the plasmon can be many eV wide, and another zero could have counted. Its energy hasn't been tested against measurement."], "values": {"unscreened_plasma_energy_of_free_electrons_eV": 4.64, "least_unscreened_plasma_energy_over_polarisations_eV": 4.41, "polarisation_of_plasmon_and_onset": "none, as they are those of the mean ε", "lowest_plasmon_eV": 10.05, "interband_onset_eV": null, "reflectance_percent": {"450 nm": 65, "550 nm": 67, "633 nm": 67, "650 nm": 67}, "permittivity_at_633_nm": {"ε1": -6.1, "ε2": 42}, "interband_ε2": {"0.5 eV": 93, "0.75 eV": 70, "1 eV": 71, "1.25 eV": 64, "1.5 eV": 56, "2 eV": 41, "3 eV": 25, "5 eV": 11}, "plasmonic_quality_−ε1/ε2_at_633_nm": 0.14, "colour_CIELAB": {"L*": 85, "a*": 0, "b*": 2, "C*": 2}, "sunlight_absorbed_by_an_opaque_piece_percent": 32, "daylight_through_a_10_nm_film_percent": 10, "width_of_hyperbolic_range_eV": 0.0, "absorption_of_a_small_sphere_in_water_um2_per_um3": {"400 to 700 nm": 8.0, "700 to 1350 nm": 2.5}, "mean_interband_ε2_from_800_to_2500_nm": 69}, "structure": {"cell": {"a": 7.72, "b": 7.766, "c": 3.839}, "sites": [["W", "2a", 0, 0, 0], ["W", "4h", 0.2541, 0, 0.5], ["Rh", "2b", 0.5, 0, 0], ["Rh", "4e", 0.25, 0.25, 0], ["Rh", "4j", 0, 0.2464, 0.5]], "relaxed_in": "r²SCAN", "starting_structure": "a calculated one from the Alexandria database"}, "ground_state": {"method": "r²SCAN", "program": "dft", "energy_above_hull_meV_per_atom": 86, "magnetic_order": "none"}, "notes_on_the_results": {"notes": ["The free electrons' plasma energy is 4.64 eV (4.9 along a, 4.4 along b and 4.6 along c). The mean ε₁ first rises through zero at 0.77 eV, but with an ε₂ of 75 that is too damped to count as a plasmon. The lowest zero that is sharp, or has little loss, is the plasmon at 10.05 eV.", "The mean ε₂ of the transitions between bands is already over 1 at 0.3 eV, the lowest energy that is looked at, so no onset is given. A clear window, in which it stays under 1 just above the plasmon, is looked for only where the plasmon lies under 5 eV.", "At 633 nm, by axis, ε is −14 + 42i along a, 5.3 + 37i along b and −9.7 + 47i along c. Depending on the polarisation, it reflects 71% along a, 61% along b and 70% along c, a contrast of 9 points by the unrounded values.", "The absorption of a small sphere of it in water has no strong, clear peak between 0.5 and 5 eV, but rises to 40 μm² per μm³ by 5 eV. The sphere's plasmon needs ε₁ near −3.5 and a small ε₂.", "From 0.63 eV to 2.54 eV, ε₁ is negative for one polarisation and positive for another. But to count as hyperbolic it has to be larger in size than ε₂ in both, and no such range is 0.05 eV wide. Within that stretch it comes nearest at 0.81 eV, where ε is 20 + 91i along a, −15 + 59i along b and 5.1 + 73i along c."]}, "run_times": {"this_property": ["r²SCAN single point with independent-particle optics (8 atoms, 512 k-points, 142 bands, k·p interpolation between the k-points): 5.4 min on 4 vCPUs (Intel Xeon)."]}}